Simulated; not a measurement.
{"subject": "A step of wet etching: the Si–Sn bond of SiH₂(OH)–SnH₃, attacked in water by F⁻, with 3 further water molecules", "context": "The cluster is a free molecule that stands for one site of SiGeSn, with no lattice to hold it. The etchant is met in ammonium fluoride and buffered HF. Clusters and etchants are crossed systematically, so this needn't be a workable etch, and one step's rate isn't a film's etch rate.", "cluster_smiles": "O[SiH2:1][SnH3:2]", "etchant_smiles": "[F-:3]", "numbered_atoms": "1 is the centre, 2 leaves it, and 3 or an atom like it attacks. Protons on N, O, S and halogens are free to move, so the names are of the starting forms.", "total_charge": -1, "method": {"search": "A learned potential (OrbMol-v2), with a correction for the solvent that we fitted to DFT, searched at random for the complexes, intermediates and saddles, with protons passing directly or by way of the other molecules. It kept only paths on which the named etchant breaks the named bond, though a water may bind the centre too, and which leave the cluster's other bonds whole. So an attack by another of the molecules, on another bond or on a capping group may be faster. Most of that search ran on a quicker network that we taught to copy the potential, which then refined the lowest. All structures are closed shells, so no path by way of radicals, or of the solid's own electrons and holes, was searched.", "structures_and_vibrations": "B3LYP-D4 in PySCF, in a C-PCM continuum of water with SMD's radii (but at least 2 Å for metals), then converged the lowest candidates, followed each saddle downhill to both its ends by relaxations in short steps, and gave the vibrations, by differences of its forces. Its basis is def2-SVP on H to F, and def2-TZVP on heavier atoms without the main groups' f functions, with diffuse functions on N, chalcogens and halogens. Every structure, vibration and energy here is from DFT or beyond. ", "energies": "Final energies are single points by PySCF, in the def2-TZVPD basis with density fitting, in SMD's continuum of water at 25 °C, with SMD18's radii for Br and I and at least 2 Å for each metal. Elements past Kr have def2's scalar-relativistic core potentials, and there is no other relativity, no spin–orbit coupling and no counterpoise correction. The second continuum is C-PCM, with 1.2 times the van der Waals radii (1.32 Å for H, and at least 2.4 Å for metals) and no surface tensions. The values in a vacuum are on the same structures. There most ions with two or more negative charges don't bind their last electrons, which only the basis holds in. CCSD(T) is a composite estimate of its basis limit in a vacuum, with ωB97M-V's solvation energy added: Hartree–Fock in quadruple zeta, MP2's correlation extrapolated from triple and quadruple zeta (both by PySCF), and Psi4's DLPNO-CCSD(T) less its local MP2 in triple zeta, with its normal cut-offs, but for a tight one on pairs and looser ones on triples. The bases are jun-cc-pV(n+d)Z for H, B to F and Al to Cl, cc-pwCVnZ for the d block, and aug-cc-pwCVnZ less its highest diffuse shell for the heavier p block, with core potentials from Cu on. The d block's outer cores and the heavier p block's d shells are correlated, and other cores are frozen. On 14 small reactions of ours, the local approximation was 0.014 eV (0.6% of their mean size) from canonical CCSD(T) on average, and at most 0.04 eV (3%), and bound every complex a little too weakly. ωB97M-V was repeated in def2-QZVPPD, as a check of the basis. Psi4 repeated ωB97M-V as a second code, with PCMSolver's IEF-PCM on the same spheres, in the median of five tilings. It began from PySCF's orbitals in a small basis, and took from PySCF SMD's surface tensions and any core potentials' integrals.", "charges_and_bond_orders": "Charges, Wiberg's bond orders (both in intrinsic atomic orbitals) and frontier levels are ωB97M-V's in SMD. Atoms are numbered by their lines in that point's own structure, and angles are in degrees.", "free_energies": "A free energy adds to each method's energy the zero-point and thermal terms of a rigid rotor and harmonic oscillator, with Grimme's free-rotor entropy for soft modes, at 1 mol/L. Each state is the lowest arrangement that was found for it, with no symmetry number or entropy of conformers, so values are for one bond. Changes of conformer and of hydrogen bonds, the moves of protons away from an intermediate's centre or within the reactants' and products' complexes, and a metal's uptake of water are all taken to be fast.", "barriers_and_rates": "The barrier is the largest rise in free energy along the path, from the separate reactants, their complex, or any intermediate that is reached before that rise's top. B3LYP-D4, with estimated thermal terms, judges which minima off the path are so reached. But where such a minimum seemed deep enough to raise the barrier, and its way in lay within about 30 kJ/mol of that top, ωB97M-V at 25 °C settles it for all methods. Every method's barrier is along the path that is lowest by ωB97M-V, which needn't be its own lowest. Rates are Eyring's, with no tunnelling or recrossing. The continuum is that of pure water at 25 °C at every temperature, which is a rough stand-in for a hot or concentrated bath, and its own entropy is counted in the energy. Bringing molecules together costs a gas's entropy here, so a barrier from the separate reactants probably grows too fast with temperature, by roughly 15 kJ/mol in 100 K, and these rates give no reliable activation energy."}, "known_errors": "These calculations missed their check against measurements, in every method. On 31 measured rates of molecules in water, ωB97M-V's barriers are 13 kJ/mol (17%) off on average, which is over a hundredfold in rate. It orders 49 of 53 clearly different pairs of molecules' rates rightly, but its differences are about as far off as the measured ones are large. Against 19 etch rates of Si, Ge and their compounds, each taken as one site's barrier, it's 27 kJ/mol (30%) off, and orders only 16 of 21 clear pairs rightly, so it doesn't predict selectivities. Its 22 activation energies are 30 kJ/mol (51%) too low on average. No molecule tested an oxidation, fluoride's attack on Si, or any bond of Si or Ge but Si–O, and nothing tested HfO₂, ZrO₂, a low-k film or any III–V compound but AlN. In our own tests, three new searches in place of the one, with an earlier and less thorough way of following them up, moved 102 barriers by 4 kJ/mol (6%) on average, 13 of them by over 10, and by at most 26. Converging and vibrating the structures again in a triple-zeta basis on every atom moved 21 smaller cases' barriers by 1.2 kJ/mol (1.4%) on average, and by at most 4. The forces leave out the grid's response. Adding it, on a finer grid, moved 34 structures' free energies by 0.3 kJ/mol on average (0.4% of a typical barrier), and by at most 3.", "separate_reactants": {"about": "The zero of every level is the cluster alone at 1 mol/L, and the etchant together with its waters at 1 mol/L, each in the continuum.", "cluster": {"centre": "Si2", "centre's_charge": 0.81, "centre's_neighbours": [{"atoms": "Si2–Sn3", "group": "SnH₃, which leaves", "length_ang": 2.585, "bond_order": 0.94, "charge": 0.49}, {"atoms": "Si2–O1", "group": "OH", "length_ang": 1.669, "bond_order": 0.74, "charge": -0.91, "hydrogen_bonds_accepted": 0, "angle_from_the_leaving_atom": 112}, {"atoms": "Si2–H5", "group": "H", "length_ang": 1.483, "bond_order": 0.93, "charge": -0.15, "angle_from_the_leaving_atom": 111}, {"atoms": "Si2–H6", "group": "H", "length_ang": 1.489, "bond_order": 0.9, "charge": -0.18, "angle_from_the_leaving_atom": 110}], "highest_filled_eV": -9.332, "lowest_empty_eV": 0.867}, "etchant_with_its_waters": {"molecules": "F⁻ + 3 H₂O", "highest_filled_eV": -11.043, "imaginary_modes_counted_as_real_per_cm": ["44i"]}}, "mechanism": "associative: the centre takes a new group, and the bond breaks afterwards", "lowest_path_found": [{"point": "the reactants' complex", "molecules": "SiSnH₆O + F⁻ + 3 H₂O", "free_energy_at_25_C_kJ_per_mol": {"ωB97M-V": 22.5, "PBE0-D3(BJ)": 19.5, "r²SCAN-D4": 16.2, "LC-ωPBE-D3(BJ)": 24.9, "CCSD(T)": 25.0, "ωB97M-V in C-PCM": 24.6}, "energy_without_thermal_terms_by_ωB97M-V_kJ_per_mol": -48.3, "centre": "Si2", "centre's_charge": 0.8, "centre's_neighbours": [{"atoms": "Si2–Sn3", "group": "SnH₃, which leaves", "length_ang": 2.588, "bond_order": 0.94, "charge": 0.45}, {"atoms": "Si2–O1", "group": "OH", "length_ang": 1.654, "bond_order": 0.77, "charge": -0.93, "hydrogen_bonds_accepted": 1, "angle_from_the_leaving_atom": 113}, {"atoms": "Si2–H9", "group": "H", "length_ang": 1.489, "bond_order": 0.9, "charge": -0.17, "angle_from_the_leaving_atom": 109}, {"atoms": "Si2–H10", "group": "H", "length_ang": 1.485, "bond_order": 0.93, "charge": -0.16, "angle_from_the_leaving_atom": 109}]}, {"point": "held point 1", "what": "No clearly lower saddle was found for this part, in which Si2–F4 forms. So B3LYP-D4 held that bond at a series of lengths, and relaxed each structure from its neighbour, starting from an arrangement that the learned potential had searched for. This is that scan's highest point.", "scan's_lengths_ang": [1.96, 2.12, 2.28, 2.44], "scan's_B3LYP-D4_energies_above_a_minimum_with_the_bond_whole_kJ_per_mol": [7.6, 8.0, 8.0, 7.6], "free_energy_at_25_C_kJ_per_mol": {"ωB97M-V": 35.0, "PBE0-D3(BJ)": 40.1, "r²SCAN-D4": 34.4, "LC-ωPBE-D3(BJ)": 42.2, "CCSD(T)": 41.8, "ωB97M-V in C-PCM": 28.9}, "energy_without_thermal_terms_by_ωB97M-V_kJ_per_mol": -29.4, "centre": "Si2", "centre's_charge": 0.82, "centre's_neighbours": [{"atoms": "Si2–Sn3", "group": "SnH₃, which leaves", "length_ang": 2.57, "bond_order": 0.94, "charge": 0.46}, {"atoms": "Si2–O1", "group": "OH", "length_ang": 1.717, "bond_order": 0.64, "charge": -0.95, "hydrogen_bonds_accepted": 0, "angle_from_the_leaving_atom": 105}, {"atoms": "Si2–F4", "group": "F", "length_ang": 2.281, "bond_order": 0.18, "charge": -0.67, "hydrogen_bonds_accepted": 2, "angle_from_the_leaving_atom": 76}, {"atoms": "Si2–H9", "group": "H", "length_ang": 1.483, "bond_order": 0.9, "charge": -0.18, "angle_from_the_leaving_atom": 115}, {"atoms": "Si2–H10", "group": "H", "length_ang": 1.477, "bond_order": 0.92, "charge": -0.17, "angle_from_the_leaving_atom": 117}]}, {"point": "intermediate 1", "what": "an adduct", "molecules": "SiSnH₆OF⁻ + 3 H₂O", "free_energy_at_25_C_kJ_per_mol": {"ωB97M-V": 27.7, "PBE0-D3(BJ)": 32.7, "r²SCAN-D4": 27.8, "LC-ωPBE-D3(BJ)": 36.4, "CCSD(T)": 34.9, "ωB97M-V in C-PCM": 20.2}, "energy_without_thermal_terms_by_ωB97M-V_kJ_per_mol": -44.1, "centre": "Si2", "centre's_charge": 0.89, "centre's_neighbours": [{"atoms": "Si2–Sn3", "group": "SnH₃, which leaves", "length_ang": 2.606, "bond_order": 0.91, "charge": 0.38}, {"atoms": "Si2–O1", "group": "OH", "length_ang": 1.799, "bond_order": 0.53, "charge": -0.92, "hydrogen_bonds_accepted": 1, "angle_from_the_leaving_atom": 94}, {"atoms": "Si2–F4", "group": "F", "length_ang": 1.841, "bond_order": 0.37, "charge": -0.67, "hydrogen_bonds_accepted": 1, "angle_from_the_leaving_atom": 86}, {"atoms": "Si2–H9", "group": "H", "length_ang": 1.49, "bond_order": 0.9, "charge": -0.2, "angle_from_the_leaving_atom": 116}, {"atoms": "Si2–H10", "group": "H", "length_ang": 1.485, "bond_order": 0.89, "charge": -0.2, "angle_from_the_leaving_atom": 124}], "imaginary_modes_counted_as_real_per_cm": ["58i"]}, {"point": "held point 2", "what": "No clearly lower saddle was found for this part, in which Si2–Sn3 breaks. So B3LYP-D4 held that bond at a series of lengths, and relaxed each structure from its neighbour, starting from an arrangement that the learned potential had searched for. All of that scan lies under a minimum with the bond whole, in another arrangement, so this is that minimum, with the bond held. Any barrier between the two arrangements isn't counted.", "scan's_lengths_ang": [2.64, 2.71, 2.86, 3.02, 3.18, 3.34], "scan's_B3LYP-D4_energies_above_a_minimum_with_the_bond_whole_kJ_per_mol": [-1.1, -6.6, -13.2, -18.0, -22.5, -26.1], "free_energy_at_25_C_kJ_per_mol": {"ωB97M-V": 26.4, "PBE0-D3(BJ)": 31.4, "r²SCAN-D4": 26.6, "LC-ωPBE-D3(BJ)": 35.2, "CCSD(T)": 33.6, "ωB97M-V in C-PCM": 19.0}, "energy_without_thermal_terms_by_ωB97M-V_kJ_per_mol": -44.1, "note": "By ωB97M-V, with the thermal terms, it lies under a neighbouring minimum, and so is no barrier from that side.", "centre": "Si2", "centre's_charge": 0.89, "centre's_neighbours": [{"atoms": "Si2–Sn3", "group": "SnH₃, which leaves", "length_ang": 2.606, "bond_order": 0.91, "charge": 0.38}, {"atoms": "Si2–O1", "group": "OH", "length_ang": 1.799, "bond_order": 0.53, "charge": -0.92, "hydrogen_bonds_accepted": 1, "angle_from_the_leaving_atom": 94}, {"atoms": "Si2–F4", "group": "F", "length_ang": 1.841, "bond_order": 0.37, "charge": -0.67, "hydrogen_bonds_accepted": 1, "angle_from_the_leaving_atom": 86}, {"atoms": "Si2–H9", "group": "H", "length_ang": 1.49, "bond_order": 0.9, "charge": -0.2, "angle_from_the_leaving_atom": 116}, {"atoms": "Si2–H10", "group": "H", "length_ang": 1.485, "bond_order": 0.89, "charge": -0.2, "angle_from_the_leaving_atom": 124}], "other_imaginary_modes_counted_as_real_per_cm": ["58i"]}, {"point": "intermediate 2", "what": "an intermediate with the bond broken and a new group on the centre", "molecules": "SiH₃OF + SnH₃⁻ + 3 H₂O", "free_energy_at_25_C_kJ_per_mol": {"ωB97M-V": -14.0, "PBE0-D3(BJ)": -10.1, "r²SCAN-D4": -22.7, "LC-ωPBE-D3(BJ)": 16.5, "CCSD(T)": -11.3, "ωB97M-V in C-PCM": -25.4}, "energy_without_thermal_terms_by_ωB97M-V_kJ_per_mol": -85.1, "centre": "Si2", "centre's_charge": 1.43, "centre's_neighbours": [{"atoms": "Si2–Sn3", "group": "SnH₃, which leaves", "length_ang": 4.45, "bond_order": 0, "charge": -0.15}, {"atoms": "Si2–O1", "group": "OH", "length_ang": 1.631, "bond_order": 0.8, "charge": -0.92, "hydrogen_bonds_accepted": 1, "angle_from_the_leaving_atom": 85}, {"atoms": "Si2–F4", "group": "F", "length_ang": 1.635, "bond_order": 0.59, "charge": -0.6, "hydrogen_bonds_accepted": 0, "angle_from_the_leaving_atom": 166}, {"atoms": "Si2–H9", "group": "H", "length_ang": 1.471, "bond_order": 0.89, "charge": -0.2, "angle_from_the_leaving_atom": 63}, {"atoms": "Si2–H10", "group": "H", "length_ang": 1.473, "bond_order": 0.88, "charge": -0.2, "angle_from_the_leaving_atom": 77}]}, {"point": "saddle 1", "what": "Between the two ends of its descents, H8 moves from O1 to Sn3.", "unstable_mode_per_cm": "1210i", "that_mode_mostly_changes": ["O1–H8", "Sn3–H8"], "free_energy_at_25_C_kJ_per_mol": {"ωB97M-V": 17.5, "PBE0-D3(BJ)": 18.7, "r²SCAN-D4": 1.2, "LC-ωPBE-D3(BJ)": 35.0, "CCSD(T)": 18.2, "ωB97M-V in C-PCM": 2.4}, "energy_without_thermal_terms_by_ωB97M-V_kJ_per_mol": -30.6, "centre": "Si2", "centre's_charge": 1.42, "centre's_neighbours": [{"atoms": "Si2–Sn3", "group": "SnH₄, which leaves", "length_ang": 4.307, "bond_order": 0, "charge": 0.17}, {"atoms": "Si2–O1", "group": "O", "length_ang": 1.608, "bond_order": 0.88, "charge": -0.98, "hydrogen_bonds_accepted": 3, "angle_from_the_leaving_atom": 40}, {"atoms": "Si2–F4", "group": "F", "length_ang": 1.638, "bond_order": 0.59, "charge": -0.61, "hydrogen_bonds_accepted": 0, "angle_from_the_leaving_atom": 108}, {"atoms": "Si2–H9", "group": "H", "length_ang": 1.482, "bond_order": 0.86, "charge": -0.22, "angle_from_the_leaving_atom": 75}, {"atoms": "Si2–H10", "group": "H", "length_ang": 1.48, "bond_order": 0.87, "charge": -0.21, "angle_from_the_leaving_atom": 143}], "other_changing_bonds": [{"atoms": "O1–H8", "length_ang": 1.327, "bond_order": 0.3}, {"atoms": "Sn3–H8", "length_ang": 1.925, "bond_order": 0.64}]}, {"point": "the products' complex", "molecules": "SiH₂OF⁻ + SnH₄ + 3 H₂O", "free_energy_at_25_C_kJ_per_mol": {"ωB97M-V": -50.1, "PBE0-D3(BJ)": -34.7, "r²SCAN-D4": -49.3, "LC-ωPBE-D3(BJ)": -37.3, "CCSD(T)": -47.0, "ωB97M-V in C-PCM": -51.7}, "energy_without_thermal_terms_by_ωB97M-V_kJ_per_mol": -106.2, "centre": "Si2", "centre's_charge": 1.4, "centre's_neighbours": [{"atoms": "Si2–Sn3", "group": "SnH₄, which leaves", "length_ang": 4.198, "bond_order": 0, "charge": 0.64}, {"atoms": "Si2–O1", "group": "O", "length_ang": 1.583, "bond_order": 1.0, "charge": -1.08, "hydrogen_bonds_accepted": 2}, {"atoms": "Si2–F4", "group": "F", "length_ang": 1.651, "bond_order": 0.56, "charge": -0.62, "hydrogen_bonds_accepted": 0}, {"atoms": "Si2–H9", "group": "H", "length_ang": 1.488, "bond_order": 0.84, "charge": -0.24}, {"atoms": "Si2–H10", "group": "H", "length_ang": 1.488, "bond_order": 0.84, "charge": -0.24}]}], "barrier": {"at_25_C_kJ_per_mol": {"ωB97M-V": 35.0, "PBE0-D3(BJ)": 40.1, "r²SCAN-D4": 34.4, "LC-ωPBE-D3(BJ)": 42.2, "CCSD(T)": 41.8, "ωB97M-V in C-PCM": 28.9}, "range_over_the_methods_kJ_per_mol": 13.3, "that_range_as_percent_of_ωB97M-V's_barrier": 38, "by_ωB97M-V_it_runs": "from the separate reactants to held point 1", "its_parts_by_ωB97M-V_kJ_per_mol": {"energy_in_a_vacuum": -96.6, "the_continuum": 67.1, "zero_point_energy": 10.5, "thermal_enthalpy": -2.1, "minus_T_times_entropy": 56.0}, "the_same_rise_by_the_structures'_B3LYP-D4_kJ_per_mol": 45.5, "the_same_rise_in_repeats_kJ_per_mol": {"ωB97M-V/def2-QZVPPD": 36.3, "ωB97M-V by Psi4": 34.6}}, "rates": [{"celsius": 25, "barrier_by_ωB97M-V_kJ_per_mol": 35.0, "log10_of_the_rate_per_second_with_1_mol_per_L_of_etchant": {"ωB97M-V": 6.7, "PBE0-D3(BJ)": 5.8, "r²SCAN-D4": 6.8, "LC-ωPBE-D3(BJ)": 5.4, "CCSD(T)": 5.5, "ωB97M-V in C-PCM": 7.7}, "log10_of_the_dilute_rate_constant_from_the_separate_reactants_by_ωB97M-V_L_per_mol_s": 6.7}, {"celsius": 80, "barrier_by_ωB97M-V_kJ_per_mol": 45.1, "log10_of_the_rate_per_second_with_1_mol_per_L_of_etchant": {"ωB97M-V": 6.2, "PBE0-D3(BJ)": 5.4, "r²SCAN-D4": 6.3, "LC-ωPBE-D3(BJ)": 5.1, "CCSD(T)": 5.2, "ωB97M-V in C-PCM": 7.1}}], "net_reaction": {"about": "That bond's reaction with the neutral reagent, between separate molecules in the continuum with no explicit water, each at 1 mol/L but for water, which is pure. Against eight measured equilibria, ωB97M-V's net reactions are 28 kJ/mol (109%) too favourable for the four in which HF replaces a borate's OH, and 6 (47%) off on average for the rest. Against the NBS tables (Wagman et al., J. Phys. Chem. Ref. Data 11, Suppl. 2, 1982), ωB97M-V in SMD hydrates a lone HF 14 kJ/mol (43%) too weakly, and a water 4 kJ/mol (16%) too strongly, which by itself makes the side with HF too high.", "smiles": "F + O[SiH2][SnH3] >> O[SiH2]F + [SnH4]", "free_energy_at_25_C_kJ_per_mol": {"ωB97M-V": -130.9, "PBE0-D3(BJ)": -111.8, "r²SCAN-D4": -127.7, "LC-ωPBE-D3(BJ)": -121.6, "CCSD(T)": -126.3, "ωB97M-V in C-PCM": -132.2}, "energy_without_thermal_terms_by_ωB97M-V_kJ_per_mol": -123.3}, "other_saddles_or_held_points": {"about": "These are the structures' own B3LYP-D4 energies, with no thermal terms, above the reactants' complex. None is on the paths above.", "list": [{"between": ["intermediate 2", "an intermediate with the bond broken and a new group on the centre"], "is_a_saddle": true, "energy_kJ_per_mol": 15.2, "changing_bonds_ang": ["O–H 1.52", "O–H 1.03", "O–H 1.31", "O–H 1.14"]}, {"between": ["the reactants' complex", "intermediate 2"], "is_a_saddle": true, "energy_kJ_per_mol": 35.1, "changing_bonds_ang": ["Si–Sn 2.62", "Si–F 2.36"]}, {"between": ["the products' complex", "an intermediate with the bond broken and a new group on the centre"], "is_a_saddle": true, "energy_kJ_per_mol": 41.1, "changing_bonds_ang": ["Sn–H 1.97", "O–H 1.28"]}]}, "starts_in_the_search": 9033, "doubts": ["Some of these results are doubtful; see the notes after them."], "series": ["MH₂(OH)–M′H₃, in which what changes is the elements M and M′", "SiH₂(OH)–SnH₃ with each etchant"], "structures_ang": {"the separate cluster": ["O 0.509 0.593 -2.043", "Si 0.985 0.416 -0.453", "Sn -0.856 -0.653 1.013", "H -0.307 1.084 -2.225", "H 2.187 -0.449 -0.518", "H 1.383 1.733 0.118", "H -0.373 -0.714 2.661", "H -2.317 0.249 0.933", "H -1.211 -2.258 0.513"], "the reactants' complex": ["O -1.188 0.526 1.442", "Si -1.390 -1.072 1.069", "Sn -0.463 -1.670 -1.272", "F 1.171 1.363 1.389", "O -1.671 2.218 -0.826", "O 1.121 1.956 -1.151", "O 2.540 -0.871 1.322", "H -0.231 0.880 1.458", "H -0.742 -1.949 2.083", "H -2.852 -1.332 1.099", "H 1.178 -1.189 -1.476", "H -0.514 -3.370 -1.548", "H -1.355 -0.932 -2.543", "H -0.719 2.183 -1.071", "H -1.695 1.680 -0.009", "H 1.277 1.112 -1.602", "H 1.195 1.735 -0.182", "H 2.034 -0.017 1.356", "H 2.303 -1.251 0.462"], "held point 1": ["O -2.122 -0.696 -2.437", "Si -1.135 -0.645 -1.033", "Sn 0.826 -2.231 -1.531", "F 0.194 -0.448 0.810", "O 2.084 1.290 0.420", "O 0.661 3.063 2.085", "O -1.150 0.945 2.544", "H -2.446 -1.570 -2.699", "H -2.053 -1.100 0.039", "H -0.846 0.804 -1.049", "H 0.688 -3.089 -3.030", "H 1.015 -3.449 -0.325", "H 2.340 -1.412 -1.613", "H 1.376 0.594 0.528", "H 2.079 1.506 -0.524", "H 1.232 2.555 1.467", "H -0.042 2.414 2.310", "H -0.673 0.373 1.878", "H -2.027 1.095 2.161"], "intermediate 1": ["O -1.371 1.184 -1.386", "Si -0.276 1.615 -0.024", "Sn 1.789 0.382 -1.026", "F 0.783 1.915 1.452", "O -0.234 -2.235 1.003", "O 0.574 -0.367 2.989", "O -1.887 -1.436 -1.070", "H -1.041 1.410 -2.269", "H -0.327 3.086 -0.252", "H -1.251 0.991 0.906", "H 1.627 -0.074 -2.692", "H 2.234 -1.093 -0.233", "H 3.250 1.316 -0.978", "H -0.850 -1.927 0.292", "H 0.632 -2.256 0.566", "H 0.239 -1.000 2.316", "H 0.682 0.472 2.495", "H -1.747 -0.462 -1.238", "H -2.827 -1.521 -0.851"], "held point 2": ["O -1.371 1.184 -1.386", "Si -0.276 1.615 -0.024", "Sn 1.789 0.382 -1.026", "F 0.783 1.915 1.452", "O -0.234 -2.235 1.003", "O 0.574 -0.367 2.989", "O -1.887 -1.436 -1.070", "H -1.041 1.410 -2.269", "H -0.327 3.086 -0.252", "H -1.251 0.991 0.906", "H 1.627 -0.074 -2.692", "H 2.234 -1.093 -0.233", "H 3.250 1.316 -0.978", "H -0.850 -1.927 0.292", "H 0.632 -2.256 0.566", "H 0.239 -1.000 2.316", "H 0.682 0.472 2.495", "H -1.747 -0.462 -1.238", "H -2.827 -1.521 -0.851"], "intermediate 2": ["O -0.585 -1.354 0.959", "Si 0.858 -1.710 1.630", "Sn 2.193 2.128 -0.185", "F 0.636 -3.020 2.584", "O -1.043 -1.610 -1.611", "O -1.300 1.086 -1.875", "O -1.565 1.291 0.910", "H -0.390 1.453 -1.914", "H 1.273 -0.650 2.561", "H 1.866 -2.133 0.643", "H 0.759 2.677 0.785", "H 1.748 0.406 0.115", "H 1.197 2.134 -1.705", "H -0.266 -1.924 -2.099", "H -0.735 1.814 0.939", "H -1.537 1.210 -0.925", "H -1.111 -0.640 -1.823", "H -0.740 -1.525 -0.023", "H -1.259 0.366 1.036"], "saddle 1": ["O 0.630 -0.283 -0.808", "Si 1.757 -0.172 -1.950", "Sn 0.226 2.080 1.387", "F 1.110 0.438 -3.326", "O -2.059 -0.293 -1.270", "O 0.437 -2.174 1.142", "O -2.339 -1.633 1.209", "H 0.507 0.713 0.060", "H 2.836 0.779 -1.594", "H 2.297 -1.492 -2.345", "H -1.360 2.823 1.474", "H 1.212 3.530 1.358", "H 0.424 1.643 3.074", "H -2.325 0.638 -1.218", "H -1.075 -0.277 -1.168", "H 0.569 -1.512 0.416", "H 0.905 -1.798 1.902", "H -1.390 -1.871 1.297", "H -2.362 -1.139 0.360"], "the products' complex": ["O -1.438 0.029 0.338", "Si -1.695 -0.636 1.751", "Sn 2.348 -0.602 0.621", "F -3.259 -0.435 2.242", "O -0.286 2.320 -0.194", "O -0.140 1.399 -2.856", "O -0.827 -1.182 -1.904", "H -0.732 1.454 0.067", "H -1.534 -2.115 1.769", "H -0.922 -0.027 2.866", "H 3.976 -1.055 0.910", "H 2.108 0.997 1.185", "H 1.311 -1.670 1.463", "H 0.603 2.255 0.187", "H -1.072 -0.767 -1.019", "H -0.372 0.467 -2.647", "H -0.143 1.826 -1.970", "H 0.048 -1.572 -1.752", "H 2.028 -0.685 -1.056"]}, "notes_on_the_results": {"doubts": ["The highest point of the climb is held point 1, and no saddle, so the barrier is only a rough one."]}, "run_times": ["search by a learned potential (OrbMol-v2) plus a model of solvation, 5 runs (10 to 19 atoms): 97 to 984 s each on 16 vCPUs (AMD EPYC, Intel Xeon).", "convergence of saddles, with the descents to their ends, by B3LYP-D4 in C-PCM water, in PySCF, 6 runs (19 atoms): 301 to 1,081 s each on 8 vCPUs (AMD EPYC, Intel Xeon).", "relaxation of the lowest candidates by B3LYP-D4 in C-PCM water, in PySCF, 4 runs (19 atoms): 237 to 742 s each on 8 vCPUs (AMD EPYC, Intel Xeon).", "vibrations by B3LYP-D4 in C-PCM water, in PySCF, 7 runs (19 atoms): 185 to 347 s each on 16 vCPUs (AMD EPYC, Intel Xeon).", "def2-TZVPD single points in PySCF, in four functionals in SMD water, and in ωB97M-V also in C-PCM and a vacuum, 13 runs (2 to 19 atoms): 11 to 560 s each on 4 vCPUs (AMD EPYC, Intel Xeon).", "relaxed scan of a bond by B3LYP-D4 in C-PCM water, in PySCF, 2 runs (19 atoms): 147 to 204 s each on 8 vCPUs (AMD EPYC).", "search by a learned potential (OrbMol-v2) plus a model of solvation, 4 runs (2 to 9 atoms): 11 to 99 s each on 4 vCPUs (AMD EPYC).", "relaxation of the lowest candidates by B3LYP-D4 in C-PCM water, in PySCF, 5 runs (2 to 10 atoms): 12 to 149 s each on 4 vCPUs (AMD EPYC, Intel Xeon).", "vibrations by B3LYP-D4 in C-PCM water, in PySCF, 5 runs (2 to 10 atoms): 7 to 100 s each on 4 vCPUs (AMD EPYC, Intel Xeon).", "ωB97M-V/def2-QZVPPD single point in SMD water, in PySCF, 6 runs (19 atoms): 132 to 237 s each on 8 vCPUs (AMD EPYC).", "ωB97M-V/def2-QZVPPD single point in SMD water, in PySCF, 2 runs (9 to 10 atoms): 47 to 50 s each on 4 vCPUs (AMD EPYC, Intel Xeon)."]}